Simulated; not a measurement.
{"formula": "LaPtGa2Ge", "space_group": "I4mm", "property": "optical response and colour of a metal", "method": {"name": "r²SCAN", "program": "dft", "known_error": "In our tests on 21 metals, its reflectance near 633 nm missed the measured one by 4 percentage points in the median, but by 19 to 28 in copper, TiN and AuAl₂, and in an earlier test by 38 in VN."}, "notes": ["The spectrum is that of independent particles, without local fields or spin–orbit coupling. The free electrons' damping isn't calculated, but taken as 0.1 eV. The transitions between bands are smeared by 0.1 eV, and their lifetimes, which would smooth peaks and dips, are left out.", "A reflectance is a flat surface's at normal incidence, and the colour is that of its mirror reflection in daylight. They and ε are means over polarisations. The film is free-standing and has that mean ε, and the sunlight is AM1.5G. The sphere is far smaller than the wavelength, and a value for a range is a mean over photon energy.", "r²SCAN misplaces the f levels of La, so the transitions from or to them are unreliable.", "The lowest plasmon is taken as the first energy at which ε₁ rises through zero with an ε₂ under 2, or under 5 if that zero is sharp. The strongest peak of energy loss can lie far higher. Over 8 eV ε₁ often grazes zero, so the plasmon can be many eV wide, and another zero could have counted. Its energy hasn't been tested against measurement."], "values": {"unscreened_plasma_energy_of_free_electrons_eV": 4.12, "polarisation_of_plasmon_and_onset": "none, as they are those of the mean ε", "lowest_plasmon_eV": 14.45, "interband_onset_eV": null, "reflectance_percent": {"450 nm": 52, "550 nm": 56, "633 nm": 56, "650 nm": 55}, "permittivity_at_633_nm": {"ε1": 2.9, "ε2": 24}, "interband_ε2": {"0.5 eV": 25, "0.75 eV": 43, "1 eV": 45, "1.25 eV": 24, "1.5 eV": 26, "2 eV": 24, "3 eV": 15, "5 eV": 8.4}, "colour_CIELAB": {"L*": 79, "a*": 0, "b*": 3, "C*": 3}, "sunlight_absorbed_by_an_opaque_piece_percent": 43, "daylight_through_a_10_nm_film_percent": 21, "width_of_hyperbolic_range_eV": 0.0, "absorption_of_a_small_sphere_in_water_um2_per_um3": {"400 to 700 nm": 14, "700 to 1350 nm": 5.1}, "mean_interband_ε2_from_800_to_2500_nm": 34}, "structure": {"cell": {"a": 4.372, "c": 10.539}, "sites": [["La", "2a", 0, 0, 0], ["Pt", "2a", 0, 0, 0.3484], ["Ga", "4b", 0, 0.5, 0.238], ["Ge", "2a", 0, 0, 0.58]], "relaxed_in": "r²SCAN", "starting_structure": "a guess, made by putting other elements into another crystal's structure, and relaxing or resizing it with learned potentials"}, "ground_state": {"method": "r²SCAN", "program": "dft", "energy_above_hull_meV_per_atom": 0, "magnetic_order": "none"}, "notes_on_the_results": {"notes": ["The free electrons' plasma energy is 4.12 eV (4.1 across c and 4.2 along c). The mean ε₁ first rises through zero at 0.59 eV, but with an ε₂ of 34 that is too damped to count as a plasmon. The lowest zero that is sharp, or has little loss, is the plasmon at 14.45 eV.", "Up to 8 eV, the mean ε₂ of the transitions between bands has a local peak of 57 at 0.9 eV. It is already over 1 at 0.3 eV, the lowest energy that is looked at, so no onset is given. A clear window, in which it stays under 1 just above the plasmon, is looked for only where the plasmon lies under 5 eV.", "At 633 nm, by axis, ε is −0.63 + 23i across c and 10 + 26i along c. Depending on the polarisation, it reflects 56% across c and 54% along c, a contrast of 3 points by the unrounded values.", "The absorption of a small sphere of it in water has no strong, clear peak between 0.5 and 5 eV, but rises to 62 μm² per μm³ by 5 eV. The sphere's plasmon needs ε₁ near −3.5 and a small ε₂.", "From 1.91 eV to 2.69 eV, ε₁ is negative for one polarisation and positive for another, and that is the widest of several such stretches. But to count as hyperbolic it has to be larger in size than ε₂ in both, and no such range is 0.05 eV wide. Within that stretch it comes nearest at 2.15 eV, where ε is −2.6 + 21i across c and 3.3 + 26i along c."]}, "run_times": {"this_property": ["r²SCAN single point with independent-particle optics (5 atoms, 576 k-points, 47 empty bands, k·p interpolation between the k-points): 12 min on 4 vCPUs (AMD EPYC)."]}}